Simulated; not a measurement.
{"series": "Fluorite oxides with 2 Y on cation sites and 1 anion vacancy, in a cell of 32 formula units, as a (001) film at -3% strain", "what_changes": "the host", "about": "These values are gathered from the members' own records, and the series may have further members that aren't given here. A pair of members is compared in the methods that have both. The methods disagree on it if two put it in opposite orders, each by more than any stated margin, and it's otherwise too close to tell if one is within that margin. Signs are counted likewise. A percentage is null where the mean size is within the margin. Agreement between methods doesn't show that they're right.", "quantities": [{"quantity": "the monoclinic (P2₁/c) phase's energy over that of the polar phase in the film's named orientation, in meV per formula unit", "methods_and_checks": ["DFT, from structures that the learned potential PET-MAD proposed. Each semilocal functional has its own relaxations, and any other method is a single point on those of r²SCAN+rVV10. A film is a bulk cell, strained from its own composition's stress-free polar phase. This phase takes its lowest orientation on that plane in r²SCAN+rVV10, while the polar one that it's set against isn't turned. The other methods mostly keep that orientation, which needn't be their lowest. The nearest checks against measurements follow, for r²SCAN+rVV10. The tetragonal phase's energy over the monoclinic's at 0 K, against the heats of that change in hot HfO2 and ZrO2: 28% too high on 2 values (mark 30%); the change is 98% off. This missed our marks. Whether the dopants with which one lab found a high remanent polarisation (Y, La, Sr, Ba, Nd, Sm and Er) favour polar over monoclinic HfO2, at 6.25%, more than those with a low one (Al, Ga, In, Mg, Co and Ni): 42 of 42 pairs go the right way. This met our marks. The order within either group wasn't tested. Which way HfO2's phases move with more Y, Sr, Ba, Mg or Ce, against experiment: 5 of 6 go the right way. This met our marks. The wrong one is Mg's."], "members": [{"member": "Hf0.5Zr0.5O2", "r²SCAN+rVV10": -11.1, "r²SCAN": -28.5, "PBEsol": -27.2, "LDA": -12.5, "HSE06": -35.7}, {"member": "HfO2", "r²SCAN+rVV10": -22.7, "r²SCAN": -38.3, "PBEsol": -36.8, "LDA": -24.9, "HSE06": -42.6}, {"member": "ZrO2", "r²SCAN+rVV10": -8.3, "r²SCAN": -25.7, "PBEsol": -24.4, "LDA": -8.0, "HSE06": -36.9}], "agreement": {"margin": 2.0, "all methods": {"on_each_member's_sign": {"agree": 3, "disagree": 0}, "on_each_pair's_order": {"agree": 2, "disagree": 0, "too_close_to_tell": 1}}, "r²SCAN against r²SCAN+rVV10": {"on_each_member's_sign": {"agree": 3, "disagree": 0}, "on_each_pair's_order": {"agree": 3, "disagree": 0}, "mean_difference": -16.8, "mean_absolute_difference_as_percent_of_the_mean_size": 119.7, "mean_absolute_difference_in_changes_between_members_as_percent_of_their_mean_size": 12.5}, "PBEsol against r²SCAN+rVV10": {"on_each_member's_sign": {"agree": 3, "disagree": 0}, "on_each_pair's_order": {"agree": 3, "disagree": 0}, "mean_difference": -15.4, "mean_absolute_difference_as_percent_of_the_mean_size": 110.0, "mean_absolute_difference_in_changes_between_members_as_percent_of_their_mean_size": 13.9}, "LDA against r²SCAN+rVV10": {"on_each_member's_sign": {"agree": 3, "disagree": 0}, "on_each_pair's_order": {"agree": 3, "disagree": 0}, "mean_difference": -1.1, "mean_absolute_difference_as_percent_of_the_mean_size": 9.3, "mean_absolute_difference_in_changes_between_members_as_percent_of_their_mean_size": 17.4}, "HSE06 against r²SCAN+rVV10": {"on_each_member's_sign": {"agree": 3, "disagree": 0}, "on_each_pair's_order": {"agree": 2, "disagree": 0, "too_close_to_tell": 1}, "mean_difference": -24.4, "mean_absolute_difference_as_percent_of_the_mean_size": 173.6, "mean_absolute_difference_in_changes_between_members_as_percent_of_their_mean_size": 60.4}}}, {"quantity": "the tetragonal (P4₂/nmc) phase's energy over that of the polar phase in the film's named orientation, in meV per formula unit", "methods_and_checks": ["DFT, from structures that the learned potential PET-MAD proposed. Each semilocal functional has its own relaxations, and any other method is a single point on those of r²SCAN+rVV10. A film is a bulk cell, strained from its own composition's stress-free polar phase. This phase takes its lowest orientation on that plane in r²SCAN+rVV10, while the polar one that it's set against isn't turned. The other methods mostly keep that orientation, which needn't be their lowest. The nearest checks against measurements follow, for r²SCAN+rVV10. The tetragonal phase's energy over the monoclinic's at 0 K, against the heats of that change in hot HfO2 and ZrO2: 28% too high on 2 values (mark 30%); the change is 98% off. This missed our marks. Whether the dopants with which one lab found a high remanent polarisation (Y, La, Sr, Ba, Nd, Sm and Er) favour polar over monoclinic HfO2, at 6.25%, more than those with a low one (Al, Ga, In, Mg, Co and Ni): 42 of 42 pairs go the right way. This met our marks. The order within either group wasn't tested. Which way HfO2's phases move with more Y, Sr, Ba, Mg or Ce, against experiment: 5 of 6 go the right way. This met our marks. The wrong one is Mg's."], "members": [{"member": "Hf0.5Zr0.5O2", "r²SCAN+rVV10": -10.6, "r²SCAN": -4.9, "PBEsol": -11.5, "LDA": -29.8, "HSE06": -12.0}, {"member": "HfO2", "r²SCAN+rVV10": 13.4, "r²SCAN": 18.4, "PBEsol": 10.4, "LDA": -3.1, "HSE06": 3.6}, {"member": "ZrO2", "r²SCAN+rVV10": -35.8, "r²SCAN": -28.9, "PBEsol": -35.5, "LDA": -59.3, "HSE06": -29.0}], "agreement": {"margin": 2.0, "all methods": {"on_each_member's_sign": {"agree": 2, "disagree": 1}, "on_each_pair's_order": {"agree": 3, "disagree": 0}}, "r²SCAN against r²SCAN+rVV10": {"on_each_member's_sign": {"agree": 3, "disagree": 0}, "on_each_pair's_order": {"agree": 3, "disagree": 0}, "mean_difference": 5.87, "mean_absolute_difference_as_percent_of_the_mean_size": 29.4, "mean_absolute_difference_in_changes_between_members_as_percent_of_their_mean_size": 3.9}, "PBEsol against r²SCAN+rVV10": {"on_each_member's_sign": {"agree": 3, "disagree": 0}, "on_each_pair's_order": {"agree": 3, "disagree": 0}, "mean_difference": -1.2, "mean_absolute_difference_as_percent_of_the_mean_size": 7.0, "mean_absolute_difference_in_changes_between_members_as_percent_of_their_mean_size": 6.7}, "LDA against r²SCAN+rVV10": {"on_each_member's_sign": {"agree": 2, "disagree": 1}, "on_each_pair's_order": {"agree": 3, "disagree": 0}, "mean_difference": -19.7, "mean_absolute_difference_as_percent_of_the_mean_size": 99.0, "mean_absolute_difference_in_changes_between_members_as_percent_of_their_mean_size": 14.2}, "HSE06 against r²SCAN+rVV10": {"on_each_member's_sign": {"agree": 3, "disagree": 0}, "on_each_pair's_order": {"agree": 3, "disagree": 0}, "mean_difference": -1.47, "mean_absolute_difference_as_percent_of_the_mean_size": 30.1, "mean_absolute_difference_in_changes_between_members_as_percent_of_their_mean_size": 33.7}}}, {"quantity": "the best-oriented polar phase's energy over that of the polar phase in the film's named orientation, in meV per formula unit", "methods_and_checks": ["DFT, from structures that the learned potential PET-MAD proposed. Each semilocal functional has its own relaxations, and any other method is a single point on those of r²SCAN+rVV10. A film is a bulk cell, strained from its own composition's stress-free polar phase. This phase takes its lowest orientation on that plane in r²SCAN+rVV10, while the polar one that it's set against isn't turned. The other methods mostly keep that orientation, which needn't be their lowest. The nearest checks against measurements follow, for r²SCAN+rVV10. The tetragonal phase's energy over the monoclinic's at 0 K, against the heats of that change in hot HfO2 and ZrO2: 28% too high on 2 values (mark 30%); the change is 98% off. This missed our marks. Whether the dopants with which one lab found a high remanent polarisation (Y, La, Sr, Ba, Nd, Sm and Er) favour polar over monoclinic HfO2, at 6.25%, more than those with a low one (Al, Ga, In, Mg, Co and Ni): 42 of 42 pairs go the right way. This met our marks. The order within either group wasn't tested. Which way HfO2's phases move with more Y, Sr, Ba, Mg or Ce, against experiment: 5 of 6 go the right way. This met our marks. The wrong one is Mg's."], "members": [{"member": "Hf0.5Zr0.5O2", "r²SCAN+rVV10": -62.5, "r²SCAN": -60.2, "PBEsol": -59.2, "LDA": -62.3, "HSE06": -63.6}, {"member": "HfO2", "r²SCAN+rVV10": -63.6, "r²SCAN": -61.5, "PBEsol": -60.3, "LDA": -63.2, "HSE06": -71.5}, {"member": "ZrO2", "r²SCAN+rVV10": -61.0, "r²SCAN": -58.8, "PBEsol": -58.2, "LDA": -61.2, "HSE06": -55.7}], "agreement": {"margin": 2.0, "all methods": {"on_each_member's_sign": {"agree": 3, "disagree": 0}, "on_each_pair's_order": {"agree": 0, "disagree": 0, "too_close_to_tell": 3}}, "r²SCAN against r²SCAN+rVV10": {"on_each_member's_sign": {"agree": 3, "disagree": 0}, "on_each_pair's_order": {"agree": 1, "disagree": 0, "too_close_to_tell": 2}, "mean_difference": 2.2, "mean_absolute_difference_as_percent_of_the_mean_size": 3.5, "mean_absolute_difference_in_changes_between_members_as_percent_of_their_mean_size": null}, "PBEsol against r²SCAN+rVV10": {"on_each_member's_sign": {"agree": 3, "disagree": 0}, "on_each_pair's_order": {"agree": 1, "disagree": 0, "too_close_to_tell": 2}, "mean_difference": 3.13, "mean_absolute_difference_as_percent_of_the_mean_size": 5.0, "mean_absolute_difference_in_changes_between_members_as_percent_of_their_mean_size": null}, "LDA against r²SCAN+rVV10": {"on_each_member's_sign": {"agree": 3, "disagree": 0}, "on_each_pair's_order": {"agree": 0, "disagree": 0, "too_close_to_tell": 3}, "mean_difference": 0.133, "mean_absolute_difference_as_percent_of_the_mean_size": 0.4, "mean_absolute_difference_in_changes_between_members_as_percent_of_their_mean_size": null}, "HSE06 against r²SCAN+rVV10": {"on_each_member's_sign": {"agree": 3, "disagree": 0}, "on_each_pair's_order": {"agree": 1, "disagree": 0, "too_close_to_tell": 2}, "mean_difference": -1.23, "mean_absolute_difference_as_percent_of_the_mean_size": 7.6, "mean_absolute_difference_in_changes_between_members_as_percent_of_their_mean_size": null}}}, {"quantity": "the polar phase's gap, in eV", "methods_and_checks": ["DFT, from structures that the learned potential PET-MAD proposed. Each semilocal functional has its own relaxations, and any other method is a single point on those of r²SCAN+rVV10. A film is a bulk cell, strained from its own composition's stress-free polar phase. The gap counts a defect's level. The nearest checks against measurements follow. The HSE06 gap, against a film of Hf0.5Zr0.5O2: 6% too high on 1 value (mark 10%). This met our marks."], "members": [{"member": "Hf0.5Zr0.5O2", "r²SCAN+rVV10": 3.79, "r²SCAN": 3.87, "PBEsol": 3.38, "LDA": 3.34, "HSE06": 4.9}, {"member": "HfO2", "r²SCAN+rVV10": 3.78, "r²SCAN": 3.87, "PBEsol": 3.36, "LDA": 3.32, "HSE06": 4.89}, {"member": "ZrO2", "r²SCAN+rVV10": 3.73, "r²SCAN": 3.8, "PBEsol": 3.33, "LDA": 3.31, "HSE06": 4.84}], "agreement": {"margin": 0.03, "all methods": {"on_each_member's_sign": {"agree": 3, "disagree": 0}, "on_each_pair's_order": {"agree": 0, "disagree": 0, "too_close_to_tell": 3}}, "r²SCAN against r²SCAN+rVV10": {"on_each_member's_sign": {"agree": 3, "disagree": 0}, "on_each_pair's_order": {"agree": 2, "disagree": 0, "too_close_to_tell": 1}, "mean_difference": 0.08, "mean_absolute_difference_as_percent_of_the_mean_size": 2.1, "mean_absolute_difference_in_changes_between_members_as_percent_of_their_mean_size": 33.3}, "PBEsol against r²SCAN+rVV10": {"on_each_member's_sign": {"agree": 3, "disagree": 0}, "on_each_pair's_order": {"agree": 1, "disagree": 0, "too_close_to_tell": 2}, "mean_difference": -0.41, "mean_absolute_difference_as_percent_of_the_mean_size": 10.9, "mean_absolute_difference_in_changes_between_members_as_percent_of_their_mean_size": 33.3}, "LDA against r²SCAN+rVV10": {"on_each_member's_sign": {"agree": 3, "disagree": 0}, "on_each_pair's_order": {"agree": 0, "disagree": 0, "too_close_to_tell": 3}, "mean_difference": -0.443, "mean_absolute_difference_as_percent_of_the_mean_size": 11.8, "mean_absolute_difference_in_changes_between_members_as_percent_of_their_mean_size": 66.7}, "HSE06 against r²SCAN+rVV10": {"on_each_member's_sign": {"agree": 3, "disagree": 0}, "on_each_pair's_order": {"agree": 2, "disagree": 0, "too_close_to_tell": 1}, "mean_difference": 1.11, "mean_absolute_difference_as_percent_of_the_mean_size": 29.5, "mean_absolute_difference_in_changes_between_members_as_percent_of_their_mean_size": 0.0}}}, {"quantity": "the barrier to uniform reversal by the tetragonal structure, in meV per formula unit", "methods_and_checks": ["DFT, from structures that the learned potential PET-MAD proposed. Each semilocal functional has its own relaxations, and any other method is a single point on those of r²SCAN+rVV10. A film is a bulk cell, strained from its own composition's stress-free polar phase. A barrier is its top over the starting state, so it leaves out the larger climb from any lower structure on the way. Barriers have no measured values. The nearest checks against measurements follow, for r²SCAN+rVV10. The steepest slope of a uniform reversal's energy against its polarisation, on the route where it's least, against the coercive fields along c of (111) HfO2 films with Ce, Y or Zr: 7.7 times as large on 5 values (mark 50%). This missed our marks. Films switch by nuclei and moving walls."], "members": [{"member": "Hf0.5Zr0.5O2", "r²SCAN+rVV10": 48.3, "r²SCAN": 49.2, "PBEsol": 43.2, "LDA": 35.8, "HSE06": 43.8}, {"member": "HfO2", "r²SCAN+rVV10": 69.7, "r²SCAN": 70.9, "PBEsol": 62.3, "LDA": 56.8, "HSE06": 61.2}, {"member": "ZrO2", "r²SCAN+rVV10": 34.5, "r²SCAN": 34.9, "PBEsol": 30.9, "LDA": 23.5, "HSE06": 31.6}], "agreement": {"margin": 2.0, "all methods": {"on_each_member's_sign": {"agree": 3, "disagree": 0}, "on_each_pair's_order": {"agree": 3, "disagree": 0}}, "r²SCAN against r²SCAN+rVV10": {"on_each_member's_sign": {"agree": 3, "disagree": 0}, "on_each_pair's_order": {"agree": 3, "disagree": 0}, "mean_difference": 0.833, "mean_absolute_difference_as_percent_of_the_mean_size": 1.6, "mean_absolute_difference_in_changes_between_members_as_percent_of_their_mean_size": 2.3}, "PBEsol against r²SCAN+rVV10": {"on_each_member's_sign": {"agree": 3, "disagree": 0}, "on_each_pair's_order": {"agree": 3, "disagree": 0}, "mean_difference": -5.37, "mean_absolute_difference_as_percent_of_the_mean_size": 10.6, "mean_absolute_difference_in_changes_between_members_as_percent_of_their_mean_size": 10.8}, "LDA against r²SCAN+rVV10": {"on_each_member's_sign": {"agree": 3, "disagree": 0}, "on_each_pair's_order": {"agree": 3, "disagree": 0}, "mean_difference": -12.1, "mean_absolute_difference_as_percent_of_the_mean_size": 23.9, "mean_absolute_difference_in_changes_between_members_as_percent_of_their_mean_size": 5.4}, "HSE06 against r²SCAN+rVV10": {"on_each_member's_sign": {"agree": 3, "disagree": 0}, "on_each_pair's_order": {"agree": 3, "disagree": 0}, "mean_difference": -5.3, "mean_absolute_difference_as_percent_of_the_mean_size": 10.4, "mean_absolute_difference_in_changes_between_members_as_percent_of_their_mean_size": 15.9}}}, {"quantity": "the barrier to uniform reversal across the cation planes, in meV per formula unit", "methods_and_checks": ["DFT, from structures that the learned potential PET-MAD proposed. Each semilocal functional has its own relaxations, and any other method is a single point on those of r²SCAN+rVV10. A film is a bulk cell, strained from its own composition's stress-free polar phase. A barrier is its top over the starting state, so it leaves out the larger climb from any lower structure on the way. Barriers have no measured values. The nearest checks against measurements follow, for r²SCAN+rVV10. The steepest slope of a uniform reversal's energy against its polarisation, on the route where it's least, against the coercive fields along c of (111) HfO2 films with Ce, Y or Zr: 7.7 times as large on 5 values (mark 50%). This missed our marks. Films switch by nuclei and moving walls."], "members": [{"member": "Hf0.5Zr0.5O2", "r²SCAN+rVV10": 114.0, "r²SCAN": 123.1, "PBEsol": 113.6, "LDA": 113.5, "HSE06": 135.4}, {"member": "HfO2", "r²SCAN+rVV10": 126.8, "r²SCAN": 135.8, "PBEsol": 124.8, "LDA": 124.0, "HSE06": 143.2}, {"member": "ZrO2", "r²SCAN+rVV10": 102.5, "r²SCAN": 111.4, "PBEsol": 103.3, "LDA": 104.8, "HSE06": 127.9}], "agreement": {"margin": 2.0, "all methods": {"on_each_member's_sign": {"agree": 3, "disagree": 0}, "on_each_pair's_order": {"agree": 3, "disagree": 0}}, "r²SCAN against r²SCAN+rVV10": {"on_each_member's_sign": {"agree": 3, "disagree": 0}, "on_each_pair's_order": {"agree": 3, "disagree": 0}, "mean_difference": 9.0, "mean_absolute_difference_as_percent_of_the_mean_size": 7.9, "mean_absolute_difference_in_changes_between_members_as_percent_of_their_mean_size": 0.8}, "PBEsol against r²SCAN+rVV10": {"on_each_member's_sign": {"agree": 3, "disagree": 0}, "on_each_pair's_order": {"agree": 3, "disagree": 0}, "mean_difference": -0.533, "mean_absolute_difference_as_percent_of_the_mean_size": 0.9, "mean_absolute_difference_in_changes_between_members_as_percent_of_their_mean_size": 11.5}, "LDA against r²SCAN+rVV10": {"on_each_member's_sign": {"agree": 3, "disagree": 0}, "on_each_pair's_order": {"agree": 3, "disagree": 0}, "mean_difference": -0.333, "mean_absolute_difference_as_percent_of_the_mean_size": 1.6, "mean_absolute_difference_in_changes_between_members_as_percent_of_their_mean_size": 21.0}, "HSE06 against r²SCAN+rVV10": {"on_each_member's_sign": {"agree": 3, "disagree": 0}, "on_each_pair's_order": {"agree": 3, "disagree": 0}, "mean_difference": 21.1, "mean_absolute_difference_as_percent_of_the_mean_size": 18.4, "mean_absolute_difference_in_changes_between_members_as_percent_of_their_mean_size": 37.0}}}, {"quantity": "the barrier on the lowest free path found, in meV per formula unit", "methods_and_checks": ["DFT, from structures that the learned potential PET-MAD proposed. Each semilocal functional has its own relaxations, and any other method is a single point on those of r²SCAN+rVV10. A film is a bulk cell, strained from its own composition's stress-free polar phase. A barrier is its top over the starting state, so it leaves out the larger climb from any lower structure on the way. On a free path the rows of atoms needn't reverse in step, so its barrier depends on the cell's size. The main method is r²SCAN+rVV10. The other methods have only the saddle that is highest in the main one. Barriers have no measured values. The nearest checks against measurements follow, for r²SCAN+rVV10. The steepest slope of a uniform reversal's energy against its polarisation, on the route where it's least, against the coercive fields along c of (111) HfO2 films with Ce, Y or Zr: 7.7 times as large on 5 values (mark 50%). This missed our marks. Films switch by nuclei and moving walls."], "members": [{"member": "Hf0.5Zr0.5O2", "note": "Its own record lists a doubt. In PET-MAD the free path passes through a structure 32 meV per formula unit below both polar states. The barrier that is given counts from the start, and the climb out of that structure is larger.", "r²SCAN+rVV10": 25.5, "r²SCAN": 24.8, "PBEsol": 24.2, "LDA": 26.4, "HSE06": 26.1}, {"member": "HfO2", "note": "Its own record lists a doubt. In PET-MAD the free path passes through a structure 38 meV per formula unit below both polar states. The barrier that is given counts from the start, and the climb out of that structure is larger.", "r²SCAN+rVV10": 26.3, "r²SCAN": 25.8, "PBEsol": 24.7, "LDA": 28.0, "HSE06": 27.8}, {"member": "ZrO2", "note": "Its own record lists a doubt. In PET-MAD the free path passes through a structure 32 meV per formula unit below both polar states. The barrier that is given counts from the start, and the climb out of that structure is larger.", "r²SCAN+rVV10": 23.3, "r²SCAN": 27.4, "PBEsol": 24.9, "HSE06": 34.2}]}, {"quantity": "the polarisation that reverses by the tetragonal structure, in μC/cm²", "methods_and_checks": ["DFT, from structures that the learned potential PET-MAD proposed. Each semilocal functional has its own relaxations, and any other method is a single point on those of r²SCAN+rVV10. A film is a bulk cell, strained from its own composition's stress-free polar phase. The nearest checks against measurements follow, for r²SCAN+rVV10. The polarisation by the tetragonal route, against spontaneous ones inferred from Y-doped HfO2 films: 12% off on 3 values (mark 20%). This met our marks. That polarisation, against √3 times the remanent one of (111) HfO2 films with Ce, Y or Zr: 2.1 times as large on 5 values (mark 20%); the changes are 46% off; 2 of 2 go the right way. This missed our marks. A remanent value counts only the part of a film that is polar and switches."], "members": [{"member": "Hf0.5Zr0.5O2", "r²SCAN+rVV10": 56.9, "r²SCAN": 55.8, "PBEsol": 57.2, "LDA": 57.5}, {"member": "HfO2", "r²SCAN+rVV10": 57.2, "r²SCAN": 56.0, "PBEsol": 57.4, "LDA": 58.6}, {"member": "ZrO2", "r²SCAN+rVV10": 56.5, "r²SCAN": 55.5, "PBEsol": 56.8, "LDA": 56.3}], "agreement": {"margin": 0.3, "all methods": {"on_each_member's_sign": {"agree": 3, "disagree": 0}, "on_each_pair's_order": {"agree": 1, "disagree": 0, "too_close_to_tell": 2}}, "r²SCAN against r²SCAN+rVV10": {"on_each_member's_sign": {"agree": 3, "disagree": 0}, "on_each_pair's_order": {"agree": 1, "disagree": 0, "too_close_to_tell": 2}, "mean_difference": -1.1, "mean_absolute_difference_as_percent_of_the_mean_size": 1.9, "mean_absolute_difference_in_changes_between_members_as_percent_of_their_mean_size": 28.6}, "PBEsol against r²SCAN+rVV10": {"on_each_member's_sign": {"agree": 3, "disagree": 0}, "on_each_pair's_order": {"agree": 2, "disagree": 0, "too_close_to_tell": 1}, "mean_difference": 0.267, "mean_absolute_difference_as_percent_of_the_mean_size": 0.5, "mean_absolute_difference_in_changes_between_members_as_percent_of_their_mean_size": 14.3}, "LDA against r²SCAN+rVV10": {"on_each_member's_sign": {"agree": 3, "disagree": 0}, "on_each_pair's_order": {"agree": 2, "disagree": 0, "too_close_to_tell": 1}, "mean_difference": 0.6, "mean_absolute_difference_as_percent_of_the_mean_size": 1.3, "mean_absolute_difference_in_changes_between_members_as_percent_of_their_mean_size": 228.6}}}, {"quantity": "the polarisation that reverses across the cation planes, in μC/cm²", "methods_and_checks": ["DFT, from structures that the learned potential PET-MAD proposed. Each semilocal functional has its own relaxations, and any other method is a single point on those of r²SCAN+rVV10. A film is a bulk cell, strained from its own composition's stress-free polar phase. The nearest checks against measurements follow, for r²SCAN+rVV10. The polarisation by the tetragonal route, against spontaneous ones inferred from Y-doped HfO2 films: 12% off on 3 values (mark 20%). This met our marks. That polarisation, against √3 times the remanent one of (111) HfO2 films with Ce, Y or Zr: 2.1 times as large on 5 values (mark 20%); the changes are 46% off; 2 of 2 go the right way. This missed our marks. A remanent value counts only the part of a film that is polar and switches."], "members": [{"member": "Hf0.5Zr0.5O2", "r²SCAN+rVV10": 65.4, "r²SCAN": 66.0, "PBEsol": 65.8, "LDA": 67.1}, {"member": "HfO2", "r²SCAN+rVV10": 66.4, "r²SCAN": 67.1, "PBEsol": 66.5, "LDA": 67.5}, {"member": "ZrO2", "r²SCAN+rVV10": 65.1, "r²SCAN": 65.7, "PBEsol": 65.6, "LDA": 67.7}], "agreement": {"margin": 0.3, "all methods": {"on_each_member's_sign": {"agree": 3, "disagree": 0}, "on_each_pair's_order": {"agree": 1, "disagree": 0, "too_close_to_tell": 2}}, "r²SCAN against r²SCAN+rVV10": {"on_each_member's_sign": {"agree": 3, "disagree": 0}, "on_each_pair's_order": {"agree": 2, "disagree": 0, "too_close_to_tell": 1}, "mean_difference": 0.633, "mean_absolute_difference_as_percent_of_the_mean_size": 1.0, "mean_absolute_difference_in_changes_between_members_as_percent_of_their_mean_size": 7.7}, "PBEsol against r²SCAN+rVV10": {"on_each_member's_sign": {"agree": 3, "disagree": 0}, "on_each_pair's_order": {"agree": 2, "disagree": 0, "too_close_to_tell": 1}, "mean_difference": 0.333, "mean_absolute_difference_as_percent_of_the_mean_size": 0.5, "mean_absolute_difference_in_changes_between_members_as_percent_of_their_mean_size": 30.8}, "LDA against r²SCAN+rVV10": {"on_each_member's_sign": {"agree": 3, "disagree": 0}, "on_each_pair's_order": {"agree": 1, "disagree": 0, "too_close_to_tell": 2}, "mean_difference": 1.8, "mean_absolute_difference_as_percent_of_the_mean_size": 2.7, "mean_absolute_difference_in_changes_between_members_as_percent_of_their_mean_size": 115.4}}}]}